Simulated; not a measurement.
{"formula": "Li3TaO4", "space_group": "I4/mmm", "property": "Bader charges", "method": {"name": "r²SCAN, with Bader's analysis of the density", "program": "our DFT code", "known_error": "In our tests on over 100 crystals, our DFT code's and VASP's mean charges of an element differed by 0.01 e in the median, and by about 0.3 e at most, in perchlorates, where our DFT code's match a calculation with all the electrons."}, "notes": ["A Bader charge is not an oxidation state: in a salt it's usually smaller, and in an alloy it also counts how the atoms share the space.", "Our own script averages the atoms' charges, and gives any maximum of the density on a bond between two like atoms of a non-metal or metalloid to those atoms.", "The values leave out spin–orbit coupling.", "The remaining notes are on the crystal's structure and ground state.", "The gap in r²SCAN is typically 20 to 30% too narrow, by our tests."], "caution": "The crystal's structure or ground state is in some doubt; see the notes after the results.", "values": {"mean_charges_e": {"Li": 0.9, "Ta": 2.97, "O": -1.41}, "mean_basin_volumes_Å3": {"Li": 2.8, "Ta": 9.0, "O": 13.5}}, "structure": {"cell": {"a": 4.089, "c": 8.518}, "sites": [["Li", "2a", 0, 0, 0], ["Li", "4d", 0, 0.5, 0.25], ["Ta", "2b", 0, 0, 0.5], ["O", "4c", 0, 0.5, 0], ["O", "4e", 0, 0, 0.2749]], "relaxed_in": "r²SCAN", "starting_structure": "a calculated one from the Materials Project"}, "ground_state": {"method": "r²SCAN", "program": "our DFT code", "energy_above_hull_meV_per_atom": 60, "magnetic_order": "none"}, "notes_on_the_results": {"notes": ["The remaining notes are on the crystal's structure and ground state.", "The crystal lies 60 meV per atom above another structure of this formula, a measured one (COD 2202041) in space group C2/c."]}, "run_times": {"this_property": ["Our DFT code, r²SCAN single point with Bader charges (8 atoms, 600 k-points): 8 s on 4 vCPUs (AMD EPYC)."]}}